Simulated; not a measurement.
{"formula": "Co5FeS8", "space_group": "F-43m", "property": "magnetocrystalline anisotropy and orbital moments", "method": {"name": "r²SCAN with spin–orbit coupling, by second variation with a local stand-in for r²SCAN's exchange–correlation kernel in the spins' response", "program": "dft", "known_error": "On insulators with first-row d³ or high-spin d⁵ ions in our tests, it missed the measured anisotropy by up to 0.35 meV per magnetic atom."}, "notes": ["These values belong to the calculated collinear order, which may well not be the real one, and another order would have others.", "The finest k-mesh has 1,728 points, with 123 empty bands and a smearing of 0.1 eV.", "The remaining notes are on the crystal's structure and ground state.", "r²SCAN's large moments can open a gap in a chalcogenide or pnictide of Fe, Co or Ni that is really a metal, as FeSe is, though a real gap may also be over twice as wide.", "r²SCAN can choose the wrong magnetic order, or give one to a crystal that really has none."], "caution": "Some of these results are doubtful; see the notes after them.", "structure": {"cell": {"a": 9.485}, "sites": [["Co", "4a", 0, 0, 0], ["Co", "16e", 0.625, 0.625, 0.625], ["Fe", "4c", 0.25, 0.25, 0.25], ["S", "16e", 0.3877, 0.3877, 0.3877], ["S", "16e", 0.863, 0.863, 0.863]], "relaxed_in": "r²SCAN", "starting_structure": "a calculated one from the Alexandria database"}, "values": {"anisotropy_constant_MJ_per_m3": null}, "ground_state": {"method": "r²SCAN", "program": "dft", "energy_above_hull_meV_per_atom": 11, "magnetic_order": "ferrimagnetic", "kind_of_order_is_decided_in_this_method": false}, "notes_on_the_results": {"notes": ["None of the figures below is given as a value, since r²SCAN loses the gap that the crystal has in its ground state.", "Spin–orbit coupling is added to the collinear state by second variation. In r²SCAN the spin moments within atomic spheres are Co1 −2.02, Fe 3.00 μB. The net spin moment gives μ₀M = 0.06 T. The magnetic atoms are taken to be those of Co1 and Fe.", "The spins come out lying in the plane at right angles to a. Along a they cost 0.0255 meV per magnetic atom more, so K = −0.0384 MJ/m³, to within about 0.0132 from the k-points and their smearing. The order has less symmetry than the crystal, and these directions are for one of its domains.", "Orbital moments within atomic spheres, in second variation, with the spins along a and then along b, and positive where parallel to the atom's spin: Co1 0.084 and 0.085; Fe 0.063 and 0.066 μB.", "In the calculated order, spins are opposed in all of the Co1–Fe pairs at 4.11 Å. An element's sites are numbered as they come in the structure. The real crystal's pattern can be another.", "The remaining notes are on the crystal's structure and ground state.", "The magnetic order is undecided, since the states that were compared may fill their orbitals differently.", "A distortion to a lower symmetry strains the crystal by up to 0.3% and shifts atoms by up to 0.01 Å, which is averaged out in the structure that is given."]}, "run_times": {"this_property": ["r²SCAN single point with force-theorem magnetic anisotropy, 2 runs (14 atoms, 6×6×6 k-mesh, spin-polarised): 61 s and 3.7 min (12×12×12 k-mesh for the non-self-consistent bands) on 16 vCPUs (AMD EPYC).", "pymatgen, Ewald sums of magnetic dipoles: 2 s on 4 vCPUs (AMD EPYC).", "Together these used 76 vCPU-minutes."]}}